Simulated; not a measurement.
{"formula": "CaYNi2", "space_group": "R3m", "property": "Bader charges", "method": {"name": "r²SCAN+rVV10, with Bader's analysis of the density", "program": "our DFT code", "known_error": "In our tests on over 100 crystals, our DFT code's and VASP's mean charges of an element differed by 0.01 e in the median, and by about 0.3 e at most, in perchlorates, where our DFT code's match a calculation with all the electrons."}, "notes": ["A Bader charge is not an oxidation state: in a salt it's usually smaller, and in an alloy it also counts how the atoms share the space.", "Our own script averages the atoms' charges, and gives any maximum of the density on a bond between two like atoms of a non-metal or metalloid to those atoms.", "Electrons between the atoms, as in an electride, count as an atom's unless the density has a maximum there."], "caution": "The crystal's structure or ground state is in some doubt; see the notes after the results.", "structure": {"cell": {"a": 3.94, "c": 21.07}, "sites": [["Ca", "3a", 0, 0, 0], ["Y", "3a", 0, 0, 0.1736], ["Ni", "3a", 0, 0, 0.4267], ["Ni", "3a", 0, 0, 0.7609]], "relaxed_in": "r²SCAN+rVV10", "starting_structure": "a calculated one from the Alexandria database"}, "values": {"mean_charges_e": {"Ca": 1.24, "Y": 0.9, "Ni": -1.07}, "mean_basin_volumes_Å3": {"Ca": 18.2, "Y": 32.2, "Ni": 22.0}}, "ground_state": {"method": "r²SCAN+rVV10", "program": "our DFT code", "energy_above_hull_meV_per_atom": 98, "magnetic_order": "ferromagnetic", "kind_of_order_is_decided_in_this_method": false}, "notes_on_the_results": {"notes": ["The remaining notes are on the crystal's structure and ground state.", "The magnetic order is undecided, since the lowest states are too close to rank with confidence. DFT often gives a metal weak moments that the real one lacks, so this one's may not be real."]}, "run_times": {"this_property": ["Our DFT code, r²SCAN+rVV10 single point with Bader charges (4 atoms, 2,704 k-points, spin-polarised): 42 s on 16 vCPUs (AMD EPYC)."]}}